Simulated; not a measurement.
{"formula": "WNi2Ru", "space_group": "P4/mmm", "property": "electric field gradients and quadrupole couplings", "method": {"name": "r²SCAN", "program": "our DFT code", "known_error": "In our tests on 74 crystals, 83 quadrupole couplings of various elements lay typically 10% from the measured ones, and within 25% four times in five, though small ones can be far off."}, "notes": ["The gradients are for atoms at rest. Vzz is the tensor's principal value of largest size. A coupling is the size of eQVzz/h, for the isotope's tabulated quadrupole moment Q (Stone, IAEA, INDC(NDS)-0833, 2021).", "Spin–orbit coupling is left out, which can move the gradients at and beside W. In our tests it moved some heavy elements' by next to nothing, and Bi's in Bi₂Se₃ by over half.", "The gradient at Ni is less sure than the known error says. In our repeats of gradients over 0.3 × 10²¹ V/m² that passed our other checks, our DFT code's and VASP's sizes differed by over a quarter at 17 of 48 sites of Ni and 12 of 44 of Ir, against 4% of all others.", "We haven't compared a gradient at W with measurement, so the known error doesn't cover it."], "caution": "Some of these results are doubtful; see the notes after them.", "values": {"sites": {"W": {"Vzz_1e21_V_per_m2": 1.19, "asymmetry": 0.0}, "Ni": {"Vzz_1e21_V_per_m2": -2.41, "asymmetry": 0.97, "isotope": "61Ni", "quadrupole_coupling_size_MHz": 9.45, "highest_NQR_line_MHz": 5.42}, "Ru": {"Vzz_1e21_V_per_m2": -3.78, "asymmetry": 0.0, "isotope": "101Ru", "quadrupole_coupling_size_MHz": 42.0, "highest_NQR_line_MHz": 12.6}}}, "structure": {"cell": {"a": 3.634, "c": 3.781}, "sites": [["W", "1a", 0, 0, 0], ["Ni", "2e", 0, 0.5, 0.5], ["Ru", "1c", 0.5, 0.5, 0]], "relaxed_in": "r²SCAN", "starting_structure": "a calculated one from the Alexandria database"}, "ground_state": {"method": "r²SCAN", "program": "our DFT code", "energy_above_hull_meV_per_atom": 53, "magnetic_order": "none"}, "notes_on_the_results": {"notes": ["By Löwdin's projections, Ni's d orbitals hold 8.79 electrons, and dxy + dx²−y² − (dxz + dyz)/2 − dz² is −0.08, with z along the axis of Vzz. These counts move charge from anions to cations, so they compare only between sites with like neighbours, and to about 0.03 electron. A positive imbalance makes Vzz more positive, but uneven p orbitals, which aren't counted, often outweigh it.", "At W and Ru, a coarser mesh of k-points may change the gradient by up to a quarter, or by 0.04 × 10²¹ V/m² where it is small.", "Where the asymmetry is near 1, Vzz's sign and axis say little."]}, "run_times": {"this_property": ["Our DFT code, r²SCAN single point with electric field gradients (4 atoms, 19,360 k-points): 13 s on 16 vCPUs (AMD EPYC).", "Our DFT code, r²SCAN single point with electric field gradients (4 atoms, 7,680 k-points): 37 s on 4 vCPUs (Intel Xeon).", "Our DFT code, r²SCAN single point (4 atoms, 3,888 k-points): 44 s on 4 vCPUs (Intel Xeon).", "Together these used 8.9 vCPU-minutes."]}}